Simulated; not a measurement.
{"formula": "ScCu2Zn4", "space_group": "I4/mmm", "property": "plasma frequency and Fermi velocity", "method": {"name": "r²SCAN", "program": "The DFT code and BoltzTraP2 26.3.1", "known_error": "In our tests on 28 metals, its plasma frequencies missed the measured ones by 13% in the median and were mostly too high, most of all in the magnets Fe and FeSn, at 1.7 and 2.6 times the measured."}, "notes": ["BoltzTraP2 interpolated the bands from 1269 irreducible k-points. The sums over the Fermi surface are at 300 K, without spin–orbit coupling. The plasma frequency is Drude's, unscreened. All electrons are taken to have one mean free path λ, which isn't calculated. Correlations that make electrons heavier are left out."], "values": {"plasma_frequency_eV": 5.24, "rms_fermi_velocity_1e5_m_per_s": 6.8, "resistivity_times_mean_free_path_1e-16_ohm_m2": 12.6, "lowest_plasma_frequency_eV": 5.03, "highest_plasma_frequency_eV": 5.62, "resistivity_times_mean_free_path_along_best_axis_1e-16_ohm_m2": 11.2, "resistivity_times_mean_free_path_along_worst_axis_1e-16_ohm_m2": 13.5}, "structure": {"cell": {"a": 6.366, "c": 4.909}, "sites": [["Sc", "2a", 0, 0, 0], ["Cu", "4d", 0, 0.5, 0.25], ["Zn", "8h", 0.305, 0.305, 0]], "relaxed_in": "r²SCAN", "starting_structure": "a calculated one from the Alexandria database"}, "ground_state": {"method": "r²SCAN", "program": "dft", "energy_above_hull_meV_per_atom": 17, "magnetic_order": "none"}, "notes_on_the_results": {"notes": ["The plasma frequency is 5.03 eV in the ab plane and 5.62 along c, with a root mean square of 5.24. On their own k-mesh, these sums have 0.32 states per eV and atom at the Fermi level.", "The resistivity times λ is 13.5 × 10⁻¹⁶ Ω m² in the ab plane and 11.2 along c, with a harmonic mean of 12.6."]}, "run_times": {"this_property": ["r²SCAN single point with band energies, 2 runs (7 atoms, 8×8×8 k-mesh): 10 s (bands at 78 k-points) and 19 s (bands at 195 k-points) on 4 vCPUs (AMD EPYC).", "r²SCAN single point with band energies, 2 runs (7 atoms, 8×8×8 k-mesh): 10 s (bands at 320 k-points) and 12 s (bands at 468 k-points) on 16 vCPUs (AMD EPYC).", "BoltzTraP2, band interpolation and Boltzmann transport, 4 runs (7 atoms, 3 bands): from 7 s (78 irreducible k-points) to 20 s (1,269 irreducible k-points) on 4 vCPUs, summing to 44 s.", "r²SCAN single point with band energies, 3 runs (7 atoms, 8×8×8 k-mesh): from 9 s (bands at 320 k-points) to 15 s (bands at 1,269 k-points) on 16 vCPUs (AMD EPYC), summing to 34 s.", "Together these used 20 vCPU-minutes."]}}